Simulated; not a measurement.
{"formula": "ZrTi2InN", "space_group": "P4/mmm", "property": "plasma frequency and Fermi velocity", "method": {"name": "r²SCAN", "program": "The DFT code and BoltzTraP2 26.3.1", "known_error": "In our tests on 28 metals, its plasma frequencies missed the measured ones by 13% in the median and were mostly too high, most of all in the magnets Fe and FeSn, at 1.7 and 2.6 times the measured."}, "notes": ["BoltzTraP2 interpolated the bands from 1450 irreducible k-points. The sums over the Fermi surface are at 300 K, without spin–orbit coupling, averaged over magnetic domains. The plasma frequency is Drude's, unscreened. All electrons are taken to have one mean free path λ, which isn't calculated. Correlations that make electrons heavier are left out.", "These are the figures of the magnetic order that is given, and can change much with that order."], "caution": "The crystal's structure or ground state is in some doubt; see the notes after the results.", "values": {"plasma_frequency_eV": 1.86, "rms_fermi_velocity_1e5_m_per_s": 2.26, "resistivity_times_mean_free_path_1e-16_ohm_m2": 35.0, "lowest_plasma_frequency_eV": 1.81, "highest_plasma_frequency_eV": 1.94, "resistivity_times_mean_free_path_along_best_axis_1e-16_ohm_m2": 34.5, "resistivity_times_mean_free_path_along_worst_axis_1e-16_ohm_m2": 35.3}, "structure": {"cell": {"a": 4.173, "c": 4.59}, "sites": [["Zr", "1a", 0, 0, 0], ["Ti", "2e", 0, 0.5, 0.5], ["In", "1c", 0.5, 0.5, 0], ["N", "1b", 0, 0, 0.5]], "relaxed_in": "r²SCAN", "starting_structure": "a calculated one from the Alexandria database"}, "ground_state": {"method": "r²SCAN", "program": "dft", "energy_above_hull_meV_per_atom": 59, "magnetic_order": "antiferromagnetic"}, "notes_on_the_results": {"notes": ["The plasma frequency is 1.81 eV in the ab plane and 1.94 along c, with a root mean square of 1.86. On their own k-mesh, these sums have 0.41 states per eV and atom at the Fermi level.", "The resistivity times λ is 35.3 × 10⁻¹⁶ Ω m² in the ab plane and 34.5 along c, with a harmonic mean of 35.0.", "The remaining notes are on the crystal's structure and ground state.", "Only some starts reach its moments, and DFT often gives such a metal moments that the real one lacks, so this one's may not be real."]}, "run_times": {"this_property": ["r²SCAN single point with band energies, 8 runs (10 atoms, 576 k-points, spin-polarised): from 19 s (bands at 96 k-points) to 42 s (bands at 725 k-points) on 16 vCPUs (AMD EPYC), summing to 4.1 min.", "BoltzTraP2, band interpolation and Boltzmann transport, 4 runs (10 atoms): from 6 s (16 bands, 96 irreducible k-points) to 17 s (16 bands, 1,450 irreducible k-points) on 4 vCPUs (AMD EPYC), summing to 37 s.", "Together these used 68 vCPU-minutes."]}}